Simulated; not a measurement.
{"formula": "Ru2Si3", "space_group": "Pbcn", "property": "point defect", "of": {"defect": "As on Si's site", "site": ["Si", "8d", 0.1328, 0.3972, 0.3964]}, "method": {"name": "HSE06 supercell at one k-point, with the atoms relaxed from where r²SCAN left them after a search in PBEsol, and corrected for its size, with r²SCAN's changes of energy in a larger supercell of 160 atoms", "program": "VASP 6.6.1, with our DFT code for the band gap and the permittivities, and pydefect 0.10.1 for the correction", "known_error": "Twenty donors' levels were 0.13 eV from measured ones on average, but the eight deeper than 0.1 eV were 0.3 off and the worst 1.2; those tests had no larger supercell and no relaxation in the hybrid."}, "notes": ["Only the nearest neighbours are listed, so longer bonds may be left out. An element's sites are numbered in the order in which the structure lists them.", "A shallow level's depth isn't the hybrid's own, since the model takes its mass and permittivity from the study in r²SCAN.", "The remaining notes are on the crystal's structure and ground state.", "In an intermetallic compound, boride, carbide or silicide of a transition metal, the gap in r²SCAN can be too wide as well as too narrow."], "caution": "Some of these results are doubtful; see the notes after them.", "structure": {"cell": {"a": 11.084, "b": 8.946, "c": 5.536}, "sites": [["Ru", "4c", 0, 0.0399, 0.25], ["Ru", "4c", 0, 0.5761, 0.25], ["Ru", "8d", 0.2456, 0.1877, 0.2372], ["Si", "8d", 0.0739, 0.2062, 0.9428], ["Si", "8d", 0.1328, 0.3972, 0.3964], ["Si", "8d", 0.1792, 0.0631, 0.5869]], "relaxed_in": "r²SCAN", "starting_structure": "a calculated one from the Materials Project"}, "values": {"host_band_gap_eV": 1.09, "stable_charges": [1, 0], "further_charges_may_be_stable": true, "transition_levels": [{"charges": "+1/0", "above_valence_band_eV": 1.09, "below_conduction_band_eV": 0.0, "kind": "shallow donor"}]}, "ground_state": {"method": "r²SCAN", "program": "our DFT code", "energy_above_hull_meV_per_atom": 0, "magnetic_order": "none"}, "notes_on_the_results": {"notes": ["Charges from +1 to −1 were calculated, in a supercell of 80 atoms whose images lie 10.5 Å apart. There, at one mean-value k-point, away from Γ, VASP relaxed 49 defect structures with PBEsol, and then, with r²SCAN, the best at each charge that the defect held. A relaxation stops, often at its first step in the second functional, once it is predicted to gain under 4 meV more in the first or 8 meV in the second, and that gain is counted. One that runs out of steps may have up to 50 meV left. The size correction (after Kumagai and Oba) uses a static permittivity of 45 to 81 by axis. Each of three sites of Si had its own search through the charges. The numbers here are for the site Si2, on which the defect costs least in r²SCAN, to within 0.05 eV, at a charge of +1.", "VASP then relaxed the perfect cell and three of the defect's structures in HSE06, on the same lattice. The perfect cell's atoms moved by up to 0.02 Å, which gained 0.05 eV, and the defect's structures were given the same moves beforehand. The valence-band top is the perfect cell's highest level, moved by r²SCAN's step from its k-point to the true top, and the gap of 1.1 eV is HSE06's by our DFT code.", "With r²SCAN, VASP also relaxed the states that are stable or nearly so in a larger supercell, of 160 atoms whose images lie 14.2 Å apart, and corrected them likewise. That changed their energies by 0.00 eV at +1 and −0.09 eV at 0. HSE06 wasn't run in that cell, and its energies at those charges are given the same changes.", "As the Fermi level rises through the gap, the defect's charge goes from +1 to 0. (+1/0) is shallow: no deeper state of its electron was found, and a hydrogen-like model with a calculated band mass of 1.2 free-electron masses binds it by under 0.01 eV. No negative state was found to be stable in the gap (though the crossing (+1/−1) lies only 0.05 eV inside the conduction band).", "Counting from the valence-band top, the study from r²SCAN's energies, in the same gap, has (+1/0) shallow, under 0.01 eV from the conduction-band bottom by a hydrogen-like model.", "At a charge of +1, it has 4 Ru at 2.33 to 2.47 Å and 2 Si at 2.78 to 2.82 Å, where Si had 4 Ru at 2.32 to 2.45 Å and 2 Si at 2.74 to 2.79 Å.", "The defect's own relaxation in HSE06 gained 0.01 eV at +1, 0.02 eV at 0 and 0.02 eV at −1.", "This method can miss carriers that trap themselves on low-spin Co in its oxides, so it may miss one on Ru here, and a shallow level may in truth be deep. At a charge of −1 the extra electrons spread widely from each of the search's usual starting structures that settled in PBEsol, whose conduction band lies too low. So four distorted starting structures were relaxed again at a k-point where that band lies 0.16 eV higher. The lowest structure that kept those electrons localised gave no such state back at the usual k-point, with its atoms held. A DX centre isn't ruled out.", "The levels on the other sites are only for information, and are from r²SCAN's energies in the first supercell, counted from HSE06's valence-band top. On Si1 it costs 0.10 eV more in mid-gap, and has (+1/0) shallow, under 0.01 eV from the conduction-band bottom by a hydrogen-like model. On Si3 it costs 0.27 eV more in mid-gap, and has (+1/0) shallow, under 0.01 eV from the conduction-band bottom by a hydrogen-like model.", "The remaining notes are on the crystal's structure and ground state.", "Learned potentials relaxed some other structures of this formula and put them higher, and DFT didn't calculate them, so one may still be lower."]}, "run_times": {"this_property": ["Our DFT code, r²SCAN single point (40 atoms, 16 k-points): 28 s on 4 vCPUs (AMD EPYC).", "Our DFT code, HSE06 single point with band energies (40 atoms, 45 k-points, bands at 4 k-points): 5.8 min on 32 vCPUs (AMD EPYC).", "Our DFT code, r²SCAN single point with band energies (40 atoms, 32 k-points, bands at 4 k-points): 14 s on 16 vCPUs (AMD EPYC).", "Our DFT code, r²SCAN DFPT Γ-point phonons, permittivity and Born charges with their ground state (40 atoms, 90 k-points, further k-points of its own for the field's response): 9.1 min on 16 vCPUs (AMD EPYC).", "pydefect, finite-size charge corrections, 51 runs: 2 to 3 s each on 4 vCPUs, summing to 1.9 min.", "Its runs, timed or not, include those on the perfect crystal, and the semilocal search for the defect's structures."]}}